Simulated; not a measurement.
{"formula": "TiNi2Pd3", "space_group": "Cmmm", "property": "magnetocrystalline anisotropy and orbital moments", "method": {"name": "r²SCAN with spin–orbit coupling, in the projected form, by second variation, summed by tetrahedra", "program": "dft", "known_error": "On 20 ferromagnetic metals in our tests, given their measured structures and orders, it had the measured easy direction for 16 and the anisotropy constant within a factor of two for 10, but another order can reverse its sign. r²SCAN has no unique form for spins that can tilt. On 60 random magnets with small cells, in the DFT code but with smearing, older PAW data and coarser k-meshes, the spin–orbit part in its multicollinear form, which we trust less, differed from the projected form's by a median of 21%, and had the other sign for 6. In the projected form, second variation came within 10% of self-consistent runs for 56 of the 58 of those that had both."}, "notes": ["The anisotropy is for 0 K, and includes the dipolar energy. We haven't tested the orbital moments against measurements.", "An element's sites are numbered as they come in the structure.", "The remaining notes are on the crystal's structure and ground state.", "r²SCAN can give a metal moments that are too large, or that the real one lacks, and can choose the wrong order."], "caution": "The crystal's structure or ground state is in some doubt; see the notes after the results.", "structure": {"cell": {"a": 3.839, "b": 11.417, "c": 3.682}, "sites": [["Ti", "2a", 0, 0, 0], ["Ni", "4i", 0, 0.3368, 0], ["Pd", "2c", 0.5, 0, 0.5], ["Pd", "4j", 0, 0.1687, 0.5]], "relaxed_in": "r²SCAN", "starting_structure": "a calculated one from the Alexandria database"}, "values": {"anisotropy_constant_MJ_per_m3": 0.14, "anisotropy_energy_meV_per_magnetic_atom": 0.035, "easy_axis": "c", "hard_axis": "b", "direction_is_clear_of_the_k_point_error": true, "spin_magnetisation_T": 0.14, "orbital_moments_μB": {"spins along c": {"Ti": -0.007, "Ni": 0.038, "Pd1": 0.004, "Pd2": 0.005}, "spins along a": {"Ti": -0.002, "Ni": 0.054, "Pd1": 0.005, "Pd2": 0.006}}}, "ground_state": {"method": "r²SCAN", "program": "dft", "energy_above_hull_meV_per_atom": 95, "magnetic_order": "ferromagnetic", "kind_of_order_is_decided_in_this_method": false}, "notes_on_the_results": {"notes": ["Spin–orbit coupling is added to the collinear state by second variation. In r²SCAN the spin moments within atomic spheres are Ti −0.14, Ni 0.54, Pd1 0.06, Pd2 0.07 μB.", "The easiest direction is c. Spins along a cost 0.0349 meV per magnetic atom more, and along b, the hardest, 0.0625. The barrier between the first two is K = 0.139 MJ/m³, to within about 0.063 from the k-points and how they are summed.", "In meV per magnetic atom, the energy along a less that along c is made of +0.044 from spin–orbit coupling in second variation with smearing, −0.009 from removing the smearing and +0.000 from the dipolar fields between the atoms (without a sample's shape). Half the change in each element's spin–orbit energy is Ti +0.000, Ni +0.094, Pd −0.055. That splits what two elements cause together equally between them, and would add up to the first part if second order were exact.", "Orbital moments are means over a site's atoms, projected on orthogonalised (Löwdin) atomic orbitals, in second variation, and positive where parallel to the atom's spin.", "The anisotropy field 2|K|/M would be 2.43 T and the hardness 2.91, but no field, magnetic hardness or energy product is given as a value where μ₀M is under 0.2 T.", "The dipolar part is summed over the spin density of the run without spin–orbit coupling. It leaves out each atom's field on itself, taking an atom to be all the points that lie nearest to it. With touching spheres as the atoms, it would be +0.0002 meV per magnetic atom, in place of +0.0001.", "In its projected form, r²SCAN sees the spin density only along the direction that is being tested, so a tilt of the spins away from that direction has no exchange field.", "The finest k-mesh has 4,800 points. The directions' energies are summed on it by tetrahedra, which have no smearing but converge more slowly with the k-mesh. The density, the spin and orbital moments and the elements' shares have a Gaussian smearing of 0.1 eV. The PAW data and the cutoff, of 528 eV, are the defaults of the DFT code.", "The remaining notes are on the crystal's structure and ground state.", "The magnetic order is undecided, since the lowest states are too close to rank with confidence."]}, "run_times": {"this_property": ["r²SCAN single point (6 atoms, 600 k-points, spin-polarised): 35 s on 4 vCPUs (Intel Xeon).", "NumPy and SciPy, dipolar sum over the spin density: 2 s on 4 vCPUs (Intel Xeon).", "r²SCAN single point with force-theorem magnetic anisotropy, continued from the converged state (6 atoms, 600 k-points, 4,800-point k-mesh for the non-self-consistent bands, spin-polarised): 6.6 min on 4 vCPUs (Intel Xeon).", "Together these used 29 vCPU-minutes."]}}